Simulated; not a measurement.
{"formula": "Zr4CoCuP2", "space_group": "Pm", "property": "electric field gradients and quadrupole couplings", "method": {"name": "r²SCAN", "program": "dft", "known_error": "In our tests on 74 crystals, none a known magnet or with a U, 83 quadrupole couplings lay typically 10% from the measured ones, but small ones can be far off, and in four salts with nearly degenerate d orbitals Fe's Mössbauer splittings were mostly 1.6 to 3 times too large."}, "notes": ["The gradients are for atoms at rest. Vzz is the tensor's principal value of largest size. A coupling is the size of eQVzz/h, for the isotope's tabulated quadrupole moment Q (Stone, IAEA, INDC(NDS)-0833, 2021). A site's number counts its element's sites in the structure's order.", "The gradients are those of the magnetic state, whose order, uneven filling of the orbitals or slight distortion can give a site a gradient or an asymmetry that the structure's symmetry forbids. Where it makes a site's atoms differ, the largest is given. An NQR line leaves out the hyperfine field of that order, which would split it.", "The remaining notes are on the crystal's structure and ground state.", "r²SCAN puts the magnetic metals Cr, Fe and Co too low in energy beside many of their compounds, so one that has been made can seem unstable, most of all where that element is among its competing phases.", "A non-collinear magnetic order, of which none was calculated, may be lower.", "r²SCAN can give a metal moments that are too large, or that the real one lacks, and can choose the wrong order."], "caution": "Some of these results are doubtful; see the notes after them.", "structure": {"cell": {"a": 5.256, "b": 3.642, "c": 7.508, "beta": 109.84}, "sites": [["Zr", "1a", 0, 0, 0], ["Zr", "1a", 0.4937, 0, 0.4873], ["Zr", "1b", 0.0596, 0.5, 0.6303], ["Zr", "1b", 0.5681, 0.5, 0.1451], ["Co", "1a", 0.9216, 0, 0.3623], ["Cu", "1b", 0.6392, 0.5, 0.7786], ["P", "1a", 0.4215, 0, 0.8572], ["P", "1b", 0.1376, 0.5, 0.2777]], "relaxed_in": "r²SCAN", "starting_structure": "a calculated one from the Open Quantum Materials Database"}, "values": {"sites": {"Zr1": {"Vzz_1e21_V_per_m2": -2.41, "asymmetry": 0.88, "isotope": "91Zr", "quadrupole_coupling_size_MHz": 10.3, "highest_NQR_line_MHz": 2.77}, "Zr2": {"Vzz_1e21_V_per_m2": -5.53, "asymmetry": 0.47, "isotope": "91Zr", "quadrupole_coupling_size_MHz": 23.5, "highest_NQR_line_MHz": 6.79}, "Zr3": {"Vzz_1e21_V_per_m2": -1.38, "asymmetry": 0.56, "isotope": "91Zr", "quadrupole_coupling_size_MHz": 5.89, "highest_NQR_line_MHz": 1.68}, "Zr4": {"Vzz_1e21_V_per_m2": 2.41, "asymmetry": 0.92, "isotope": "91Zr", "quadrupole_coupling_size_MHz": 10.2, "highest_NQR_line_MHz": 2.74}, "Co": {"Vzz_1e21_V_per_m2": -2.52, "asymmetry": 0.51, "isotope": "59Co", "quadrupole_coupling_size_MHz": 25.6, "highest_NQR_line_MHz": 5.34}, "Cu": {"Vzz_1e21_V_per_m2": 3.13, "asymmetry": 0.6, "Vzz_axis": "along b", "isotope": "63Cu", "quadrupole_coupling_size_MHz": 16.7, "highest_NQR_line_MHz": 8.82}, "P1": {"Vzz_1e21_V_per_m2": 1.18, "asymmetry": 0.76}, "P2": {"Vzz_1e21_V_per_m2": 0.95, "asymmetry": 0.04}}}, "ground_state": {"method": "r²SCAN", "program": "dft", "energy_above_hull_meV_per_atom": 8, "magnetic_order": "antiferromagnetic"}, "notes_on_the_results": {"notes": ["By Löwdin's projections, Cu's d orbitals hold 9.60 electrons, and dxy + dx²−y² − (dxz + dyz)/2 − dz² is +0.01, with z along the axis of Vzz. These counts move charge from anions to cations, so they compare only between sites with like neighbours, and to about 0.03 electron. A positive imbalance makes Vzz more positive, but uneven p orbitals, which aren't counted, often outweigh it.", "At Zr1, Zr2, Zr3, Zr4, Co, P1 and P2, a coarser mesh of k-points may change the gradient by up to a quarter, or by 0.04 × 10²¹ V/m² where it is small.", "Where the asymmetry is near 1, Vzz's sign and axis say little."]}, "run_times": {"this_property": ["r²SCAN single point with electric field gradients, 2 runs (16 atoms, spin-polarised): 2.0 min (384 k-points) and 2.2 min (702 k-points) on 16 vCPUs (AMD EPYC).", "r²SCAN single point (16 atoms, 384 k-points, spin-polarised): 2.5 min on 16 vCPUs (AMD EPYC).", "Together these used 1.8 vCPU-hours."]}}